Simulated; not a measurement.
{"formula": "Zn2In2S5", "space_group": "R3m", "property": "relaxed structure and ground state", "method": {"name": "PBEsol", "program": "VASP 6.6.1", "in_general": "The crystal is relaxed with density functional theory in VASP, a plane-wave PAW code, using PBEsol, a GGA functional, with spin. DFT starts from a learned potential's guess (PET-MAD or PET-OMat) where that lies near the starting structure, and from the starting structure too where the guess goes far. A few collinear magnetic orders are tried wherever a moment survives, and the relaxation keeps the starting symmetry unless such an order lowers it. All this is at 0 K, for perfectly ordered crystals, without zero-point energy, spin–orbit coupling, a Hubbard U or long-range dispersion forces. VASP gives the energies, forces and stresses, and our own optimiser moves the atoms and the cell, with the stress corrected for the finite cutoff."}, "values": {"volume_Å3_per_atom": 21.59, "density_g_per_cm3": 4.45, "formation_energy_eV_per_atom": -0.618, "band_gap_eV": 0.15, "least_direct_gap_eV": 0.15, "magnetic_order": "none"}, "structure": {"cell": {"a": 3.855, "c": 45.295}, "sites": [["Zn", "3a", 0, 0, 0], ["Zn", "3a", 0, 0, 0.1691], ["In", "3a", 0, 0, 0.407], ["In", "3a", 0, 0, 0.5849], ["S", "3a", 0, 0, 0.0968], ["S", "3a", 0, 0, 0.223], ["S", "3a", 0, 0, 0.3519], ["S", "3a", 0, 0, 0.4882], ["S", "3a", 0, 0, 0.9507]], "relaxed_in": "PBEsol", "starting_structure": "a calculated one from the Materials Project", "before_relaxation": {"space_group": "R3m", "cell": {"a": 3.922, "c": 46.897}, "sites": [["Zn", "3a", 0, 0, 0], ["Zn", "3a", 0, 0, 0.1711], ["In", "3a", 0, 0, 0.4051], ["In", "3a", 0, 0, 0.5868], ["S", "3a", 0, 0, 0.094], ["S", "3a", 0, 0, 0.2259], ["S", "3a", 0, 0, 0.3517], ["S", "3a", 0, 0, 0.4911], ["S", "3a", 0, 0, 0.9521]]}}, "notes_on_the_results": {"notes": ["Relaxed Zn₂In₂S₅: space group R3m, 9 atoms in the primitive cell, 21.59 Å³ per atom, 4.45 g/cm³", "Neighbours: Zn1 and Zn2 have 4 S at 2.23 to 2.44 Å [ZnS₄ tetrahedron, angles 106 to 113°]. In1 has 4 S (3 at 2.46 and 1 at 2.50 Å) [InS₄ tetrahedron, angles 103 to 115°]. In2 has 6 S (3 at 2.58 and 3 at 2.67 Å) [InS₆ octahedron, angles 85 to 97°]. S1 has 3 In at 2.46 Å. S2 and S5 have 1 Zn at 2.23 to 2.44 Å and 3 In at 2.58 to 2.67 Å. S3 has 3 Zn at 2.38 Å and 1 In at 2.50 Å. S4 has 3 Zn at 2.32 Å. The shortest Zn–Zn distance is 3.86 Å and In–In 3.86 Å.", "The strongest bonds, judged by their lengths, form layers, and the shortest contact between those is Zn–S at 3.27 Å.", "Formation energy: −0.618 eV per atom, from hcp Zn (space group P6_3/mmc), tetragonal In (space group I4/mmm) and orthorhombic S₈ (space group Fddd).", "Magnetism: no moments survive from a start with parallel spins.", "Band gap (PBEsol): 0.15 eV, direct, at Γ. The valence bands are as high at the zone-boundary point k = (0, 0, 1.5), to within 0.01 eV. Here k is in the reciprocal axes of the conventional cell."]}, "run_times": {"this_calculation": ["VASP, PBEsol single point, 2 runs (9 atoms): 25 s (128 k-points) and 73 s (25 k-points, spin-polarised, light settings) on 16 vCPUs.", "The learned potential PET-OMat, finite-difference Hessian to precondition DFT's relaxation, 2 runs (9 atoms): 11 to 12 s each on 4 vCPUs (AMD EPYC).", "VASP, PBEsol relaxation, 2 runs (9 atoms): 85 s (128 k-points, 3 steps) and 3.1 min (121 k-points, 5 steps) on 16 vCPUs.", "VASP, PBEsol single point with band energies (9 atoms, 128 k-points, bands at 101 k-points): 1.8 min on 16 vCPUs (AMD EPYC).", "Together these used 2.2 vCPU-hours."]}}